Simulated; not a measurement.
{"subject": "a clean grain boundary", "material": "Nb (bcc)", "boundary": "Σ41 (338)[1-10] symmetric tilt boundary", "method": "Plane-wave PAW DFT in our DFT code, at 0 K, without vibrations or spin–orbit coupling. The cell is a periodic bicrystal of 74 atoms, with two equivalent boundaries about 14 Å apart. r²SCAN relaxed its atoms (to 0.01 eV/Å, from a shaken start in place of the program's test for saddles) and its third vector, with the other two held at r²SCAN's bulk lattice. The boundary's energy is the bicrystal's excess over the perfect crystal, on the same k-points in the plane. The work of separation is the energy to part one boundary into two faces in the same repeat, so it has no plastic work and no larger reconstruction. The faces are as the cut leaves them, and may keep part of the boundary. r²SCAN relaxed the faces on a coarser mesh, and their energy is on the bicrystal's. The values in PBEsol and RPBE are single points on r²SCAN's structures, scaled evenly to each method's own bulk volume. The bicrystal's mesh has 64 k-points, a Gaussian smearing of 0.15 eV is extrapolated to none, and the smooth cutoff's middle is 450 eV in r²SCAN, 450 eV in PBEsol and 450 eV in RPBE. The search for lower electronic states was on for these energies.", "search": "Potentials only proposed the structures. 2,995 trials, many with annealing, varied the grains' slide and the boundary's number of atoms, in repeats of up to 2 coincidence cells. Most ran on the learned potential NEP89, and the learned potential PET-MAD ranked the best. The first two searches, which were independent, ended on the same energy. r²SCAN relaxed 5 candidates, and this is the lowest that ended soundly, or the simplest within 0.003 J/m² plus 0.7% of it. The cut is the weakest that the potential found among 56 flat and wavy ones, with the two weakest compared in r²SCAN.", "lab_check": "This sort missed its lab check, of clean boundaries in metals. The median of three of our higher-energy boundaries stood for a polycrystal. The energies were measured hot, and ours are at 0 K. Works of separation are unchecked.", "our_tests": "These are of samples from all our crystals. Of 62 boundaries searched again, about three times as long and from other seeds, 4 fell by 3 to 5% in energy and no other by over 1%. In 30, grains 1.7 times as thick changed the energy by 1.3% on average (at most 6.5%), and the excess volume by 0.03 Å (10% of its mean). Relaxing 13 again, with no symmetry and the program's own tolerances and test for saddles, left 12 within 0.5%, while one grain of the other transformed. On six, VASP's r²SCAN was within 3% of our DFT code's in the work of separation, and in the energy within 4%, or 0.003 J/m² for a twin of 0.02.", "doubts": ["Some of these results are doubtful; see the notes after them."], "geometry": {"relation": "The upper grain is the lower one turned by 180° about the boundary's normal.", "disorientation_deg": 55.9, "lower_grain's_directions": {"x": "[1-10]", "y": "[44-3]"}, "r²SCAN_lattice_constants_A": [3.303, 3.303, 3.303], "in_series": ["symmetric tilt about [1-10], at 55.9° (the tilt angle, which is 0° on (001))"]}, "boundary_energy_J_m2": {"r²SCAN": 0.932, "PBEsol": 1.031, "RPBE": 0.913}, "work_of_separation_J_m2": {"r²SCAN": 4.17, "PBEsol": 4.35, "RPBE": 3.56}, "agreement": "The methods agree on the sign of the boundary's energy, and span 13% of r²SCAN's value. The methods agree on the sign of the work of separation, and span 19% of r²SCAN's value.", "r²SCAN_plain_faces": {"about": "r²SCAN relaxed the perfect crystal's slab, 14 Å thick or more and in its smallest repeat, at the flat cut on this plane that the potential found weakest. Where the grains' planes differ, it's the mean of their two slabs. The work to those faces is the work of that cleaving less the boundary's energy.", "work_of_cleaving_the_perfect_crystal_J_m2": 5.11, "work_of_separation_to_those_faces_J_m2": 4.17}, "r²SCAN_form": {"about": "A bond joins atoms within 3.99 Å. An atom is disturbed if its nearest shells, of twelve or more atoms, lie, as a root mean square, over a tenth of the shortest bond from their places in either grain. A hole's radius is the distance from its middle to the nearest nucleus. Counts are for one boundary.", "excess_volume_A3_per_A2": 0.19, "repeat_in_coincidence_cells": 1, "repeat's_area_A2": 49.4, "the_boundary's_plane_is": "no mirror or glide plane", "disturbed_atoms_per_nm2": 28.3, "net_bonds_missing_per_nm2": 4.0, "bonds_cut_in_separation_per_nm2": 54.6, "shortest_distances_A": {"bicrystal": {"Nb–Nb": 2.47}, "bulk": {"Nb–Nb": 2.86}}, "roomiest_hole's_radius_A": {"bicrystal": 2.15, "bulk": 1.85}}, "r²SCAN_sites": {"about": "The 12 most disturbed of the boundary's unlike sites, and then the bulk's.", "columns": ["element", "height_over_the_boundary_A", "in_each_repeat", "bonds", "shortest_bond_A", "mean_bond_A", "voronoi_volume_A3", "bader_charge_e"], "rows": [["Nb", -0.07, 1, 12, 2.47, 2.99, 17.5, -0.32], ["Nb", -0.25, 1, 16, 2.85, 3.27, 21.6, 0.32], ["Nb", 1.38, 1, 13, 2.61, 3.02, 17.9, 0.0], ["Nb", -0.04, 1, 14, 2.85, 3.09, 18.9, 0.03], ["Nb", 2.24, 1, 13, 2.56, 3.05, 18.5, -0.08], ["Nb", -1.54, 1, 14, 2.81, 3.11, 19.0, -0.01], ["Nb", 0.01, 1, 14, 2.78, 3.07, 18.5, 0.02], ["Nb", -2.4, 1, 13, 2.47, 3.03, 17.8, -0.14], ["Nb", -1.26, 1, 14, 2.68, 3.08, 18.5, 0.06], ["Nb", -1.39, 1, 14, 2.77, 3.08, 18.4, -0.02], ["Nb", 1.39, 1, 14, 2.85, 3.14, 19.3, -0.02], ["Nb", 1.35, 1, 14, 2.77, 3.08, 18.2, -0.03], ["Nb", "bulk", null, 14, 2.86, 3.05, 18.0, 0.0]]}, "r²SCAN_other_forms": [{"repeat_in_coincidence_cells": 1, "boundary_energy_J_m2": 0.948, "excess_volume_A3_per_A2": 0.16}, {"repeat_in_coincidence_cells": 2, "boundary_energy_J_m2": 0.987, "excess_volume_A3_per_A2": 0.14}], "r²SCAN_structure": {"about": "The relaxed bicrystal, in Cartesian Å. One boundary lies at z = 13.69, and the other at about 0.", "cell": [[4.672, 0.0, 0.0], [-2.336, 10.576, 0.0], [0.0, 0.0, 27.378]], "atoms": ["Nb -1.17 6.63 0.01", "Nb 1.17 5.78 1.35", "Nb 1.17 8.79 1.38", "Nb 1.17 2.91 1.39", "Nb 1.17 0.17 2.24", "Nb -1.17 7.81 2.60", "Nb 3.50 4.92 2.68", "Nb 3.50 2.08 2.80", "Nb 1.17 9.84 3.77", "Nb 1.17 6.92 3.95", "Nb 1.17 4.11 4.11", "Nb 1.17 1.35 4.53", "Nb -1.17 9.00 5.12", "Nb -1.17 6.14 5.39", "Nb 3.50 3.36 5.55", "Nb 3.50 0.54 6.08", "Nb 1.17 8.18 6.57", "Nb 1.17 5.37 6.81", "Nb 1.17 2.60 7.03", "Nb -1.17 10.29 7.54", "Nb -1.17 7.42 8.03", "Nb 3.50 4.63 8.23", "Nb 3.50 1.80 8.53", "Nb 1.17 9.44 9.05", "Nb 1.17 6.65 9.49", "Nb 1.17 3.85 9.67", "Nb 1.17 0.98 9.92", "Nb -1.17 8.71 10.67", "Nb -1.17 5.89 10.90", "Nb 3.50 3.06 11.06", "Nb 3.50 0.14 11.29", "Nb 1.17 8.03 12.15", "Nb 1.17 5.23 12.30", "Nb 1.17 2.25 12.43", "Nb -1.17 9.71 13.44", "Nb 3.50 0.94 13.62", "Nb -1.17 6.87 13.65", "Nb 3.50 3.95 13.69", "Nb 1.17 4.79 15.04", "Nb 1.17 1.79 15.07", "Nb 1.17 7.67 15.08", "Nb 1.17 10.41 15.93", "Nb 3.50 2.77 16.29", "Nb -1.17 5.66 16.37", "Nb -1.17 8.49 16.49", "Nb 1.17 0.74 17.46", "Nb 1.17 3.66 17.64", "Nb 1.17 6.47 17.80", "Nb 1.17 9.23 18.22", "Nb 3.50 1.58 18.81", "Nb 3.50 4.44 19.08", "Nb -1.17 7.21 19.24", "Nb -1.17 10.04 19.77", "Nb 1.17 2.40 20.26", "Nb 1.17 5.20 20.50", "Nb 1.17 7.98 20.72", "Nb 3.50 0.29 21.23", "Nb 3.50 3.16 21.72", "Nb -1.17 5.94 21.92", "Nb -1.17 8.78 22.22", "Nb 1.17 1.13 22.74", "Nb 1.17 3.93 23.18", "Nb 1.17 6.73 23.36", "Nb 1.17 9.60 23.60", "Nb 3.50 1.87 24.36", "Nb 3.50 4.69 24.59", "Nb -1.17 7.51 24.75", "Nb -1.17 10.44 24.98", "Nb 1.17 2.54 25.84", "Nb 1.17 5.35 25.99", "Nb 1.17 8.32 26.12", "Nb 3.50 0.87 27.12", "Nb -1.17 9.63 27.31", "Nb 3.50 3.71 27.34"]}, "notes_on_the_results": {"doubts": ["The grains are distorted even in their middles (an atom's neighbours lie up to 0.14 Å from their places), so the two boundaries interact. ", "Its other forms may differ from it only in their grains' thickness.", "In r²SCAN the cleaved cell is spin-polarised."]}, "run_times": ["search for the boundary's low forms, on the learned potential NEP89 (in LAMMPS) and the learned potential PET-MAD, 2 runs: 309 to 743 s each on 16 vCPUs (AMD EPYC).", "r²SCAN relaxation of the bulk, in our DFT code (1 atoms): 16 s on 16 vCPUs (AMD EPYC).", "r²SCAN relaxation of one form of the boundary, with single points of it and of the perfect crystal, in our DFT code, 4 runs (68 to 74 atoms): 253 to 528 s each on 16 vCPUs (AMD EPYC, Intel Xeon).", "r²SCAN relaxation of one form of the boundary, with single points of it and of the perfect crystal, in our DFT code (138 atoms): 1,364 s on 32 vCPUs (Intel Xeon).", "r²SCAN single points of the bicrystal and the perfect crystal, in our DFT code, 3 runs (68 to 138 atoms): 38 to 98 s each on one H100.", "search for the weakest cut, on the learned potential PET-MAD (74 atoms): 46 s on 16 vCPUs (Intel Xeon).", "r²SCAN relaxation and single point of the cleaved cell, in our DFT code, 3 runs (39 to 74 atoms): 76 to 145 s each on one H100.", "PBEsol relaxation of the bulk, in our DFT code (1 atoms): 12 s on 16 vCPUs (AMD EPYC).", "PBEsol single points of the bicrystal and the perfect crystal, in our DFT code (74 atoms): 22 s on one H100.", "PBEsol single point of the cleaved cell, in our DFT code (74 atoms): 32 s on one H100.", "RPBE relaxation of the bulk, in our DFT code (1 atoms): 12 s on 16 vCPUs (AMD EPYC).", "RPBE single points of the bicrystal and the perfect crystal, in our DFT code (74 atoms): 24 s on one H100.", "RPBE single point of the cleaved cell, in our DFT code (74 atoms): 26 s on one H100.", "search for the perfect crystal's weakest flat cut, on the learned potential PET-MAD (39 atoms): 30 s on 8 vCPUs (AMD EPYC)."]}